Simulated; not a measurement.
{"material": "amorphous Er₀.₆Si₀.₄O₁.₇ on GaN", "family": "amorphous insulators on GaN and silicon carbide", "design": {"channel": "GaN", "host": "Er", "guest": "Si", "share": 0.4, "nitrogen": 0}, "what": "band alignment of amorphous Er₀.₆Si₀.₄O₁.₇ on GaN(0001)", "method": "The line-up is the mean of 10 stacks in r²SCAN, and the insulator's edges are the median of 6 vibrating cells in dielectric-dependent PBE0. All were quenched with the learned potential PET-MAD. The channel's edges are HSE06's, with spin–orbit coupling. The code is our DFT code, but for the channel's lattice and spin–orbit shift and the permittivity, which are VASP's. The interfaces are abrupt, with no interlayer. A stack has a gap if r²SCAN gives it over 0.3 eV at its one k-point. The others are averaged in, and the barriers are unsound if they are the majority. The optical permittivity is from r²SCAN in VASP.", "check_against_measurements": {"summary": "Barriers for holes were compared with 18 photoemission values from three groups, mostly of simple oxides on GaN. A change of insulator within one group's values was 0.63 eV off, against 1.03 eV for predicting no change, but among the metal oxides alone it was hardly better than predicting no change. Barriers for electrons failed the same check (1.6 eV off, no better than no change), and oxynitrides, the interface's own dipole and the other properties are unchecked.", "properties": {"barrier for holes": {"bar": "missed, with an error in a change of 0.63 eV, where 0.5 was allowed and predicting no change gives 1.03", "least_change_taken_as_resolved": "0.65 eV"}}, "failed": {"barrier for electrons": "an error in a change of 1.63 eV, against a bar of 0.50 and 1.60 for predicting no change"}}, "known_limit": "Against 12 measured cases on GaN and SiC, ten of this method's conduction edges were within about 0.8 eV, as often high as low. MgO's was about 3 eV too low, and that of an oxide of Al and Ti 1.5 eV too high. So a change in the barrier for electrons between insulators was no better than predicting none. Where our DFT code holds a lanthanide's 4f shell in the core, it uses pslibrary's PAW files with an added f projector. That projector was set by agreement with VASP, so a repeat in VASP isn't wholly independent.", "caveats": ["The learned potential treated Er as Y. DFT has Er with its 4f shell in the core, so the edges leave out any 4f levels.", "By our own rule, a cell is partly crystallised if its cations' strongest Bragg peak is over half a perfect crystal's. Glassy ones have 0.15 to 0.4 of it, and some lie between.", "The hybrid's gaps of these glasses can miss those of real films by about 2 eV either way. Silica's is 9.9 eV against a measured 8.9 (Afanas'ev and Stesmans, 2000), and MgO's barriers on GaN are 2.3 eV for holes and 0.1 for electrons, against a measured 1.2 and 2.8 (Supardan and colleagues, 2019)."], "percent_of_stacks_with_a_gap": 100.0, "channel_gap_ev": 3.154, "values": {"electron_barrier_ev": 2.64, "hole_barrier_ev": 1.055, "insulator_gap_ev": 6.85, "density_g_cm3": 6.204, "optical_permittivity": 3.076}, "standard_errors_of_sampling": {"electron_barrier_ev": 0.151, "hole_barrier_ev": 0.12, "insulator_gap_ev": 0.153, "density_g_cm3": 0.069, "optical_permittivity": 0.025}, "partly_crystallised_but_counted_with_the_rest": {"stacks": "0 of 10", "cells_of_the_glass": "0 of 6"}, "definitions": "The barrier for holes is the channel's valence edge less the insulator's, and that for electrons is the insulator's conduction edge less the channel's. By our own rule, the glass's valence edge passes over one filled level for every 20 anions, which in oxides usually puts it 0.2 to 0.7 eV under the highest, and with nitrogen can put it further. Its conduction edge passes over up to as many empty levels that are spread over fewer than ten atoms.", "run_times": ["r²SCAN and HSE06 on the channel's crystal in our DFT code (4 atoms): 11 s on 16 vCPUs (Intel Xeon).", "melt, quench and vibrations of the glass with PET-MAD, 6 runs (108 atoms): 852 to 1,133 s each on 4 vCPUs (Intel Xeon).", "r²SCAN relaxation of the glass in our DFT code, 6 runs (108 atoms): 168 to 344 s each on 16 vCPUs (AMD EPYC).", "levels of the glass in our DFT code, once with HSE06 and twice with dielectric-dependent PBE0, 6 runs (108 atoms): 267 to 700 s each on 16 vCPUs (AMD EPYC, Intel Xeon).", "melt and quench of the insulator on the channel with PET-MAD, 10 runs (285 atoms): 665 to 1,857 s each on 16 vCPUs (AMD EPYC, Intel Xeon).", "r²SCAN relaxation of the stack in our DFT code, 10 runs (375 atoms): 741 to 1,275 s each on 16 vCPUs (Intel Xeon)."]}